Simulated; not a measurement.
{"formula": "In2GeSe", "space_group": "I-42d", "property": "Seebeck coefficient against doping and temperature", "of": {"carriers": "holes"}, "method": {"name": "Boltzmann equation at a constant relaxation time, on HSE06's bands with spin–orbit coupling, as our own script fitted them to its levels and r²SCAN's", "program": "The DFT code and BoltzTraP2 26.3.1", "known_error": "In our tests on 16 doped crystals with gaps under 1 eV in r²SCAN, it missed 66 measured coefficients by 20 μV/K in the median, and nine in ten by under 70."}, "notes": ["BoltzTraP2 interpolated the bands from 172 k-points that symmetry leaves distinct, and misses further points near the edges by about 2 meV.", "The undoped values hang on the gap, and the coefficient above all on the assumption that electrons and holes have the same relaxation time. At 300 K they hold only for a perfect crystal, since a real one's defects can outnumber so few carriers. At 300 K the coefficient can be tens of μV/K off, since the sums count no state over 18 kT from the Fermi level.", "Each mass is that of one parabolic band with as many holes and the same conductivity or Seebeck coefficient. Those are of the holes alone, and count the undoped crystal's own among them.", "The values without an axis are for grains of all orientations side by side.", "While one sign of carrier conducts, the coefficient depends on how the relaxation time changes with energy, and not on its length. The second set of values has scattering in proportion to the density of states, which in doped crystals missed measurements by more, nearly always falling short, and sometimes had the wrong sign.", "The highest power factor is sought among the dopings of 10¹⁷ to 10²¹ per cm³ that give the coefficient the carriers' own sign, and leave the Fermi level within 0.5 eV of the gap.", "Doping only moves the Fermi level in the static crystal's bands, which is crude at 10²¹ per cm³. Phonon drag and polarons are left out, and whether the crystal can be so doped or so heated isn't calculated."], "caution": "Some of these results are doubtful; see the notes after them.", "structure": {"cell": {"a": 6.122, "c": 12.458}, "sites": [["In", "8d", 0.2283, 0.25, 0.125], ["Ge", "4a", 0, 0, 0], ["Se", "4b", 0, 0, 0.5]], "relaxed_in": "r²SCAN+rVV10", "starting_structure": "a calculated one from the Alexandria database"}, "values": {"net_doping_per_cm3": [1e+18, 1e+19, 1e+20, 1e+21], "seebeck_coefficient_microvolt_per_K": {"300 K": [532, 339, 174, 60], "600 K": [458, 456, 268, 108], "900 K": [-125, 393, 320, 142]}, "seebeck_coefficient_with_scattering_by_density_of_states_microvolt_per_K": {"300 K": [407, 225, 93, 30], "600 K": [-445, 47, 175, 57], "900 K": [-204, -326, 23, 81]}, "seebeck_coefficient_by_axis_microvolt_per_K": {"a": {"300 K": [534, 341, 176, 58], "600 K": [456, 455, 267, 103], "900 K": [-128, 388, 316, 137]}, "c": {"300 K": [529, 336, 170, 64], "600 K": [462, 458, 271, 115], "900 K": [-119, 403, 327, 151]}}, "conductivity_over_relaxation_time_1e18_per_ohm_m_s": {"300 K": [0.041, 0.41, 4.0, 36], "600 K": [0.046, 0.38, 3.8, 34], "900 K": [0.34, 0.4, 3.4, 31]}, "conductivity_over_relaxation_time_by_axis_1e18_per_ohm_m_s": {"a": {"300 K": [0.041, 0.4, 4.0, 36], "600 K": [0.046, 0.38, 3.8, 33], "900 K": [0.34, 0.4, 3.4, 30]}, "c": {"300 K": [0.042, 0.41, 4.0, 36], "600 K": [0.046, 0.38, 3.8, 35], "900 K": [0.34, 0.41, 3.5, 33]}}, "undoped_seebeck_coefficient_microvolt_per_K": {"300 K": -615, "600 K": -281, "900 K": -179}, "undoped_seebeck_coefficient_with_scattering_by_density_of_states_microvolt_per_K": {"300 K": -666, "600 K": -288, "900 K": -170}, "undoped_seebeck_coefficient_by_axis_microvolt_per_K": {"a": {"300 K": -617, "600 K": -282, "900 K": -180}, "c": {"300 K": -612, "600 K": -280, "900 K": -176}}, "undoped_conductivity_over_relaxation_time_1e18_per_ohm_m_s": {"300 K": 0.00033, "600 K": 0.068, "900 K": 0.47}, "undoped_conductivity_over_relaxation_time_by_axis_1e18_per_ohm_m_s": {"a": {"300 K": 0.00033, "600 K": 0.068, "900 K": 0.47}, "c": {"300 K": 0.00033, "600 K": 0.067, "900 K": 0.46}}, "undoped_carriers_of_each_sign_per_cm3": {"300 K": 450000000000000.0, "600 K": 1.1e+17, "900 K": 9.8e+17}, "fermi_level_below_the_valence_band_top_eV": {"300 K": [-0.08, -0.02, 0.06, 0.22], "600 K": [-0.24, -0.12, 0.01, 0.2], "900 K": [-0.39, -0.24, -0.06, 0.17]}, "conductivity_mass_in_electron_masses": {"300 K": [0.69, 0.69, 0.71, 0.78], "600 K": [0.74, 0.74, 0.75, 0.83], "900 K": [0.81, 0.81, 0.82, 0.91]}, "seebeck_mass_in_electron_masses": {"300 K": [1.4, 1.4, 1.6, 2.0], "600 K": [1.8, 1.8, 1.8, 2.0], "900 K": [1.9, 1.9, 1.9, 1.9]}, "highest_power_factor_over_relaxation_time_1e10_W_per_m_K2_s": {"300 K": 15, "600 K": 41, "900 K": 63}, "doping_at_that_power_factor_per_cm3": {"300 K": 4e+20, "600 K": 6e+20, "900 K": 8e+20}, "seebeck_coefficient_at_that_power_factor_microvolt_per_K": {"300 K": 101, "600 K": 138, "900 K": 161}, "gap_of_these_bands_eV": 0.43}, "ground_state": {"method": "r²SCAN+rVV10", "program": "dft", "energy_above_hull_meV_per_atom": 15, "magnetic_order": "none"}, "notes_on_the_results": {"notes": ["The bands are r²SCAN's, corrected by a fit to HSE06's own levels at 37 k-points. Near the edges the fit misses a point that is left out of it by about 3 meV, on average.", "The bands have a gap of 0.43 eV, against a gap of 0.16 eV in r²SCAN with spin–orbit coupling. HSE06 was made self-consistent on a thin k-mesh, which can widen a narrow gap by about 0.05 eV.", "Within 0.3 eV of their top, the valence bands have maxima at Γ (one valley), at Γ (one valley, 0.02 eV lower) and at Γ (one valley, 0.29 eV lower).", "The undoped crystal's own electrons and holes change the coefficient by 10 μV/K or more up to 10¹⁸ per cm³ at 600 K and up to 10¹⁹ at 900 K, and the second set's often at heavier doping and lower temperature too. Those values, of which some even have their sign reversed, hang on the gap, and on giving electrons and holes the same relaxation time.", "The remaining notes are on the crystal's structure and ground state.", "In r²SCAN+rVV10, a gap as narrow as this crystal's is often half the real one, or less."]}, "run_times": {"this_property": ["r²SCAN single point, 2 runs (8 atoms): 6 s (36 k-points) and 12 s (200 k-points) on 4 vCPUs (AMD EPYC).", "r²SCAN single point with band energies, 3 runs (8 atoms, 5×5×5 k-mesh): from 10 s (bands at 4 k-points) to 19 s (bands at 70 k-points) on 4 vCPUs (AMD EPYC), summing to 40 s.", "r²SCAN+SOC single point with band energies, 4 runs (8 atoms, 75 k-points): from 12 s (bands at 12 k-points) to 55 s (bands at 92 k-points) on 16 vCPUs (AMD EPYC), summing to 1.9 min.", "r²SCAN+SOC single point with band energies, 2 runs (8 atoms, 75 k-points): 20 s (bands at 4 k-points) and 25 s (bands at 5 k-points) on 4 vCPUs.", "Gaussian-process model of a hybrid's correction to the bands, 3 runs: 1 to 2 s each on 4 vCPUs (AMD EPYC), summing to 5 s.", "HSE06+SOC single point with band energies, 2 runs (8 atoms, 16 k-points, light settings): 2.5 min (bands at 14 k-points) and 3.8 min (bands at 18 k-points) on 16 vCPUs (AMD EPYC).", "BoltzTraP2, band interpolation and Boltzmann transport (8 atoms, 10 bands, 172 irreducible k-points): 10 s on 4 vCPUs (AMD EPYC).", "BoltzTraP2, band interpolation and search for valleys (8 atoms, 10 bands, 172 irreducible k-points): 9 s on 4 vCPUs (AMD EPYC).", "Together these used 2.4 vCPU-hours."]}}